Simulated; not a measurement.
{"formula": "Zn5Te4S", "space_group": "Imm2", "property": "surface energy and band edges", "of": {"face": "(1 5 2)", "terminations": ["Zn, with Zn3Te4S at 0.18 Å beneath it as cut", "Zn, with Zn3Te4S at 0.17 Å beneath it as cut"]}, "method": {"name": "r²SCAN+rVV10 on a slab, with HSE06 for the band edges that are marked so", "program": "dft", "known_error": "In our tests on ten faces, ionisation energies were on average 0.4 eV off in HSE06 and 0.8 in r²SCAN, and up to 1.1 and 1.7 too low (MgO), and seven faces' affinities 0.3 and 0.4 eV off on average, and up to 0.9 and 1.2; the surface energy is untested."}, "notes": ["The cut breaks 6.4 Zn–Te (2.61 to 2.65 Å) and 1.6 Zn–S (2.34 to 2.43 Å) bonds per nm², for the two new faces together.", "The slab's two sides differ, so its energy and stress are their means, and any pair of numbers is in the order of the terminations.", "The slab is bare and stoichiometric. A learned potential (PET-OMat) chose its cut and starting positions, from which r²SCAN+rVV10 relaxed it, with its middle held. A reconstruction may have been missed.", "The remaining notes are on the crystal's structure and ground state.", "The gap in r²SCAN+rVV10 is typically 20 to 30% too narrow, by our tests.", "With spin–orbit coupling a gap in r²SCAN+rVV10 is usually too narrow, so it needn't be nearer the real one than the gap without."], "values": {"mean_surface_energy_J_per_m2": 0.45, "ionisation_energy_eV": [5.28, 5.27], "electron_affinity_eV": [3.81, 3.8], "ionisation_energy_hse06_eV": [5.52, 5.51], "electron_affinity_hse06_eV": [3.56, 3.55], "mean_tensile_surface_stress_averaged_over_directions_N_per_m": 0.3, "outer_atoms_move_out_from_slab_middle_A": [{"Zn": -0.72}, {"Zn": -0.57}]}, "structure": {"cell": {"a": 4.204, "b": 21.059, "c": 5.909}, "sites": [["Zn", "2a", 0, 0, 0], ["Zn", "4d", 0, 0.2007, 0.0522], ["Zn", "4d", 0, 0.4113, 0.0535], ["Te", "4d", 0, 0.0953, 0.2894], ["Te", "4d", 0, 0.3048, 0.2916], ["S", "2b", 0, 0.5, 0.2928]], "relaxed_in": "r²SCAN+rVV10", "starting_structure": "a calculated one, made by putting other elements into a structure from the Materials Project or the Crystallography Open Database and relaxing it with the learned potential PET-OMat", "slab": {"atoms": 80, "thickness_A": 16.8, "surface_cell": {"a": 10.28, "b": 12.62, "gamma": 74.1}}}, "ground_state": {"method": "r²SCAN+rVV10", "program": "dft", "energy_above_hull_meV_per_atom": 30, "magnetic_order": "none"}, "notes_on_the_results": {"notes": ["The values leave out spin–orbit coupling, which takes the crystal's gap from 1.47 to 1.31 eV, and can move both band edges."]}, "run_times": {"this_property": ["The learned potential PET-OMat, first guess at the structure, which DFT may not use (10 atoms): 9 s on 4 vCPUs (Intel Xeon).", "The learned potential PET-OMat, screening and relaxations of candidate slabs, 3 runs (at most 128 atoms): from 31 s (1 face) to 4.4 min (14 faces) on 16 vCPUs (AMD EPYC), summing to 6.5 min.", "r²SCAN+rVV10 single point, 7 runs (cell with vacuum): from 16 s (20 atoms, 20 k-points) to 62 s (80 atoms, 4 k-points) on 16 vCPUs (Intel Xeon), summing to 4.0 min.", "r²SCAN+rVV10 single point, 10 runs: from 11 s (10 atoms, 48 k-points) to 65 s (50 atoms, 4 k-points, cell with vacuum) on 4 vCPUs, summing to 5.0 min.", "r²SCAN+rVV10 relaxation in a fixed cell, 2 runs (10 atoms, 12 k-points, cell with vacuum, 4 steps): 20 to 29 s each on 4 vCPUs (Intel Xeon).", "r²SCAN+rVV10 relaxation in a fixed cell, 6 runs (cell with vacuum): from 17 s (20 atoms, 12 k-points, 4 steps) to 1.8 min (80 atoms, 4 k-points, 4 steps) on 16 vCPUs, summing to 5.5 min.", "r²SCAN+rVV10 single point with band energies, 4 runs (cell with vacuum): from 27 s (20 atoms, 20 k-points, bands at 33 k-points) to 7.8 min (80 atoms, 4 k-points, bands at 14 k-points) on 16 vCPUs (Intel Xeon), summing to 12 min.", "r²SCAN+rVV10 single point with band energies, 2 runs (10 atoms, bands at 1 k-point): 12 s (25 k-points) and 18 s (64 k-points) on 4 vCPUs (Intel Xeon).", "HSE06 single point with band energies (10 atoms, 64 k-points, bands at 1 k-point): 25 s on 16 vCPUs (AMD EPYC).", "HSE06 single point, 4 runs (cell with vacuum): from 13 s (10 atoms, 9 k-points) to 6.0 min (50 atoms, 3 k-points) on 16 vCPUs (Intel Xeon), summing to 9.4 min.", "Together these used 10 vCPU-hours.", "These runs were for 4 cuts of its faces together."]}}